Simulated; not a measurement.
{"material": "Li", "structure_type": "space group R-3m", "space_group": "R-3m (166)", "method": "Plane-wave PAW DFT, on a perfect, fully ordered crystal. r²SCAN, PBEsol and RPBE each relaxed it at 0 K within its space group, and searched its primitive cell for a lower electronic or magnetic state. Each keeps its own lattice. The main method is r²SCAN, whose lattice and moments any further method takes, with no such search. Spin–orbit coupling is left out unless it's named. The linearised Boltzmann equation was solved with harmonic phonons and their couplings from density-functional perturbation theory. It leaves out thermal expansion, anharmonicity, defects, and scattering by other electrons or by spins. A mean resistivity is that of the mean conductivity. A mean free path is the Fermi surface's ρλ over the resistivity, unless it's weighted by the current.", "lab_check": "This method passed its lab check on elemental metals. At room temperature the main method differed from the measured phonon-limited resistivities of 7 nonmagnetic cubic metals by 8% on average (6 too low), and gave no value for one hexagonal one. In the one magnet, whose scattering by spins it leaves out, it was 55% too low. It differed from less certain values for Ru by 13% on average (all too low).", "conventional_cell_by_method": {"r²SCAN": {"a_A": 3.098, "c_A": 22.7677}, "PBEsol": {"a_A": 3.0566, "c_A": 22.4787}, "RPBE": {"a_A": 3.0987, "c_A": 22.7807}}, "primitive_cell_in_r²SCAN": {"vectors_A": [[1.549, 0.8943, 7.5892], [-1.549, 0.8943, 7.5892], [0.0, -1.7886, 7.5892]], "fractional_sites": [["Li", 0.0, 0.0, 0.0], ["Li", 0.2222, 0.2222, 0.2222], ["Li", 0.7778, 0.7778, 0.7778]]}, "by_method": {"r²SCAN": {"resistivity_uohm_cm": {"295 K": {"along a": 9.33, "along c": 8.8, "mean": 9.15}, "373 K": {"along a": 12.1, "along c": 11.4, "mean": 11.8}, "673 K": {"along a": 21.7, "along c": 20.6, "mean": 21.3}}, "at_295_K": {"mean_free_path_nm": {"along a": 10.6, "along c": 11.0}, "current_weighted_mean_free_path_nm": {"along a": 11.3, "along c": 11.7}}, "on_the_0_K_Fermi_surface": {"electron_phonon_coupling": 0.375, "transport_coupling": {"along a": 0.388, "along c": 0.384}, "log_mean_phonon_meV": 20.1, "squared_plasma_energy_eV2": {"along a": 44.9, "along c": 47.3}}}, "PBEsol": {"resistivity_uohm_cm": {"295 K": {"along a": 10.3, "along c": 9.74, "mean": 10.1}, "373 K": {"along a": 13.3, "along c": 12.6, "mean": 13.0}, "673 K": {"along a": 23.8, "along c": 22.6, "mean": 23.4}}, "at_295_K": {"mean_free_path_nm": {"along a": 9.43, "along c": 9.77}, "current_weighted_mean_free_path_nm": {"along a": 10.1, "along c": 10.4}}, "on_the_0_K_Fermi_surface": {"electron_phonon_coupling": 0.384, "transport_coupling": {"along a": 0.396, "along c": 0.4}, "log_mean_phonon_meV": 20.0, "squared_plasma_energy_eV2": {"along a": 41.6, "along c": 43.9}}}, "RPBE": {"resistivity_uohm_cm": {"295 K": {"along a": 9.65, "along c": 9.15, "mean": 9.48}, "373 K": {"along a": 12.5, "along c": 11.8, "mean": 12.2}, "673 K": {"along a": 22.4, "along c": 21.4, "mean": 22.0}}, "at_295_K": {"mean_free_path_nm": {"along a": 10.2, "along c": 10.6}, "current_weighted_mean_free_path_nm": {"along a": 10.9, "along c": 11.3}}, "on_the_0_K_Fermi_surface": {"electron_phonon_coupling": 0.363, "transport_coupling": {"along a": 0.367, "along c": 0.367}, "log_mean_phonon_meV": 20.3, "squared_plasma_energy_eV2": {"along a": 41.1, "along c": 43.2}}}}, "mean_resistivity_at_295_K": {"range_across_methods_as_percent_of_their_mean": 9.7, "over_copper's_in_the_same_functional": {"r²SCAN": 5.51, "PBEsol": 6.21, "RPBE": 5.08}}, "convergence_in_r²SCAN_at_295_K": {"meshes": {"electrons": [20, 20, 20], "phonons": [5, 5, 5], "scattering": [20, 20, 20]}, "compared_with": {"electrons": [35, 35, 35], "phonons": [7, 7, 7], "scattering": [28, 28, 28]}, "largest_change_of_the_resistivity_along_an_axis_percent": -0.5}, "run_times": ["r²SCAN relaxation of the crystal, with a search for lower electronic states, in the DFT code (3 atoms): 90 s on 32 vCPUs (Intel Xeon).", "PBEsol relaxation of the crystal, with a search for lower electronic states, in the DFT code (3 atoms): 34 s on 32 vCPUs (AMD EPYC).", "RPBE relaxation of the crystal, with a search for lower electronic states, in the DFT code (3 atoms): 40 s on 32 vCPUs (Intel Xeon).", "r²SCAN phonons and phonon-limited resistivity, in the DFT code, 2 runs (3 atoms): 59 to 70 s each on one H100.", "PBEsol phonons and phonon-limited resistivity, in the DFT code, 2 runs (3 atoms): 52 to 76 s each on one H100.", "RPBE phonons and phonon-limited resistivity, in the DFT code, 2 runs (3 atoms): 50 to 60 s each on one H100.", "r²SCAN phonons and phonon-limited resistivity, in the DFT code (3 atoms): 7,385 s on 32 vCPUs (Intel Xeon)."]}